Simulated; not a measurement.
{"formula": "TiCuGa", "space_group": "P-6m2", "property": "magnetic ground state among collinear orders", "method": {"name": "r²SCAN", "program": "dft", "known_error": "On metals with no moment on V to Ni or in an f shell in our tests, it told rightly whether a magnet has a net moment or is an antiferromagnet in 4 of 7, gave moments to 7 of 18 that have no magnetic order, and made weak magnets' moments several times too large. Its competing phases and elements may have used any of our builds. Put on one zero, their energies agreed within 0.13 meV per atom in nine of ten, but about one magnetic run in fifty ended in another state."}, "notes": ["The moments are spins alone, and a site's is that within a sphere whose radius is about 0.4 of its atom's shortest bond."], "caution": "Some of these results are doubtful; see the notes after them.", "values": {"magnetic_order": "antiferromagnetic", "kind_of_order_is_decided_in_this_method": true, "net_moment_μB_per_formula_unit": 0.0, "site_moments_μB": {"Ti": [0.4, -0.4]}, "list_of_orders": [{"order": "the ground state's order (spins opposed in 2/3 of the Ti–Ti pairs at 4.15 Å)", "energy_meV_per_magnetic_atom": -8.6}, {"order": "parallel spins (0.3 μB on Ti)", "energy_meV_per_magnetic_atom": 0}, {"order": "no moments", "energy_meV_per_magnetic_atom": 3.2}]}, "structure": {"cell": {"a": 4.146, "c": 2.897}, "sites": [["Ti", "1a", 0, 0, 0], ["Cu", "1d", "1/3", "2/3", 0.5], ["Ga", "1f", "2/3", "1/3", 0.5]], "relaxed_in": "r²SCAN", "starting_structure": "a calculated one from the Alexandria database"}, "ground_state": {"method": "r²SCAN", "program": "dft", "energy_above_hull_meV_per_atom": 8}, "notes_on_the_results": {"notes": ["By their coarse meshes of k-points, the list's energies can be several meV off.", "The crystal lies 8 meV per atom above another structure of this formula, one built by analogy with a form of HfCuGa, in space group P6_3/mmc.", "Spins are parallel out to 2.90 Å, and opposed in 2/3 of the Ti–Ti pairs at 4.15 Å and in 2/3 at 5.06 Å. The spins form alternating (100) layers, 3.6 Å apart. DFT often gives a metal weak moments that the real one lacks, so this one's may not be real.", "This is the lowest state found from five collinear starts. The list's distances and energies, per Ti, are from rougher runs with fewer k-points, on the structure relaxed from parallel spins. With the two compared states relaxed and with the full k-points, this state lies 9.2 meV per Ti below parallel spins."]}}